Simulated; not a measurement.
{"formula": "PdSi", "space_group": "Pnma", "property": "dilute substitutional solute", "of": {"solute": "Rh"}, "method": {"name": "r²SCAN supercell, relaxed in a fixed cell and corrected for its strain", "program": "dft", "known_error": "In pure non-magnetic metals, plain r²SCAN missed 22 measured heats of solution by 0.13 eV on average and up to 0.5, 32 changes of volume by 0.6 Å³ and up to 3.8, with transition metals' the worst, and 18 bindings with a vacancy by 0.07 eV and up to 0.2, and all three heats at saturation were 0.3 to 0.7 eV too high; no compound was checked."}, "notes": ["One atom of Rh took the place of one of Pd or Si in a supercell of 64 atoms that repeats every 10.8 Å, and the atoms were relaxed in the fixed cell. Each of two unlike sites was calculated."], "values": {"replaces": "Pd", "heat_of_solution_from_its_element_eV": -1.89, "chemical_potential_of_the_replaced_atom_for_that_heat_from_its_element_eV": -1.02, "heat_of_solution_at_saturation_eV": -0.07, "change_of_volume_Å3_per_solute_atom": -2.5}, "structure": {"cell": {"a": 5.582, "b": 3.451, "c": 6.132}, "sites": [["Pd", "4c", 0.0029, 0.25, 0.1912], ["Si", "4c", 0.1761, 0.25, 0.5723]], "relaxed_in": "r²SCAN", "starting_structure": "a measured one from the Crystallography Open Database"}, "ground_state": {"method": "r²SCAN", "program": "dft", "energy_above_hull_meV_per_atom": 2, "magnetic_order": "none"}, "notes_on_the_results": {"notes": ["Its heat of solution on Pd is −1.89 eV, counted from fcc Rh (space group Fm-3m), so dissolving it gives off heat. That is for the growth of the host that favours the solute most, with a chemical potential, counted from the element at 0 K, of −1.02 eV for Pd, in equilibrium with elemental Si and solid Pd₂Si from the Materials Project. The heat would be 0.74 eV on Si, in the growth that favours each. At saturation the heat on Pd is −0.07 eV, with chemical potentials, counted from the elements at 0 K, of −1.83 eV for Rh and −1.02 eV for Pd, in equilibrium with elemental Si, solid Pd₂Si from the Materials Project and solid RhPd₃Si₄ (structure by analogy). That heat depends on how stable solid RhPd₃Si₄ really is, for which only a predicted structure was used. With little or no cost even then, it may dissolve far beyond the dilute limit, or form a compound that isn't listed.", "With the Rh on Pd, relaxing moves the nearest atoms: 6 Si by 0.05 Å inwards; 4 Pd by 0.01 Å outwards. The Rh stays on the site, and as nearest neighbours has 6 Si at 2.39 to 2.54 Å and 4 Pd at 2.88 to 2.94 Å. By the cell's stress and the host's bulk modulus, each atom of Rh would shrink the crystal by 2.5 Å³, or 17% of a mean atom's volume. The Rh has next to no moment.", "On Si the Rh would change the volume by +1.4 Å³, and has 2 Si at 2.31 Å and 6 Pd at 2.69 to 2.85 Å.", "No site between the atoms was calculated. Each cell was relaxed again after the Rh had been pushed 0.3 Å off its place, so that no symmetry could hold it. That gained no more than 0.02 eV. A lower form may still have been missed. Zero-point motion and the entropy of vibrations are left out."]}, "run_times": {"this_property": ["Choice of a supercell: 3 s on 16 vCPUs (AMD EPYC).", "r²SCAN single point (8 atoms, 1,536 k-points): 10 s on 16 vCPUs (AMD EPYC).", "r²SCAN single point, 6 runs: from 9 s (8 atoms, 1,536 k-points) to 3.2 min (64 atoms, 192 k-points) on 16 vCPUs (AMD EPYC), summing to 8.2 min.", "r²SCAN relaxation in a fixed cell, 6 runs (64 atoms, 16 k-points): from 29 s (4 steps) to 73 s (6 steps) on 16 vCPUs (AMD EPYC), summing to 4.8 min.", "Together these used 3.5 vCPU-hours.", "Its runs, timed or not, include those on the perfect crystal, but not any shared ones behind its elements' energies and its competing phases."]}}